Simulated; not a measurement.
{"material": "Gd on CdS(000-1)", "family": "semiconductors under one contact", "design": {"semiconductor": "CdS", "face": "(000-1)", "contact": "Gd"}, "name": "Gd on CdS(000-1)", "semiconductor": "CdS", "semiconductor_face": "(000-1)", "contact": "Gd", "contact_structure": "hcp", "contact_space_group": "P6_3/mmc", "spin": "none, so any magnetic order is left out", "terminating_element": null, "segregated_element": null, "method": "Periodic cells of alternating semiconductor and contact, each with two interfaces and its own orientation of the contact, which takes the strain. The learned potential PET-MAD chose each cell's endings and arrangement. Our DFT code then relaxed all but the semiconductor's middle in r²SCAN (PAW, 480 eV). A barrier joins r²SCAN's Fermi level to the bulk's HSE06 band edges through the electrostatic potential in that middle, with spin–orbit coupling in the valence edge. It is the named face's, and the interface energy is the mean of that face's and the opposite one's. The interface energy is against the bulk semiconductor and the strained contact, whose strain energy is the learned potential's, at the chemical potentials given, which are in the middle of any range that is left free, and against the pure element for any added atoms. That with no reservoir has each cell at the potentials that favour it least, of those that the two crystals allow. A relaxation has settled once its forces are under 0.12 eV/Å and the next step promises under 0.03 eV, or once they are under 0.35 eV/Å and two steps have gained under 0.03 eV.", "check_against_measurements": {"summary": "The calculated electron barriers were compared with 84 published values, for cleanly laid metals and a few silicides on 16 semiconductors, and their difference between two semiconductors under one contact was 0.42 eV off (root mean square), or 0.38 eV without two partly finished cases. Diamond, SiC, GaN and ZnO were then set aside, as their barriers had been 0.6 to 1.2 eV off in separate checks of changing the contact, and on the other eleven it was 0.30 eV off, against 0.58 eV for predicting none, with barriers that were 0.16 eV too low on average, and nearly 0.4 eV on ZnS, ZnTe and CdTe. The difference between two contacts on one III–V crystal was worse than predicting none, and so was that between two nitrides or other such compounds on Si or Ge. On Ge, counting a later comparison, six of the seven contacts that were calculated under 0.35 eV measure 0.49 to 0.60. The ordered alloys, InAs, GaSb, AlSb, AlP, BP, BAs, BeTe, CdSe, the polar faces of CdS, compound contacts on any of these but Si and Ge, hole barriers, interface energies and the effect of changing the face are unchecked.", "properties": {"electron barrier": {"bar": "missed, with an error in a change of 0.42 eV, against a bar of 0.40 and 1.50 for predicting no change, once two partly finished cases are counted", "least_change_taken_as_resolved": "0.45 eV"}}, "failed": {"a barrier's change between two contacts on one III–V crystal": "an error in a change of 0.22 eV, against a bar of 0.40 and 0.17 for predicting no change", "a barrier's change between two nitrides or other such compounds on Si or Ge": "an error in a change of 0.36 eV, against a bar of 0.40 and 0.26 for predicting no change"}}, "known_limit": "Where our DFT code holds a lanthanide's 4f shell in the core, it uses pslibrary's PAW files with an added f projector. That projector was set by agreement with VASP, so a repeat in VASP isn't wholly independent.", "notes": ["on this polar face the barrier is rough, as the potential's slope in the semiconductor's middle is followed in a straight line to the face", "the 4f electrons of Gd are held in the core, as for a trivalent atom", "every interface is clean and at 0 K; the search lets the outer 3 to 4 Å of each crystal mix, which for a reactive metal can take up most or all of the contact, as that may be only 11 Å thick", "the search is short and can miss the lowest arrangement, and the barriers have no image lowering or band bending", "the k-mesh is shifted to leave out the zone's centre, so states at a band's very edge aren't sampled; a negative barrier means that the Fermi level lies in the band, and its size is rough", "VASP supplied the band edges' small steps from the k-mesh to the true extrema, and the spin–orbit shift", "the learned potential was given Y in place of Gd", "the search could add or remove outer atoms, so the element that meets the contact needn't be the one that usually ends this face"], "caution": "Some of these results are doubtful; see the notes after them.", "electron_barrier_eV": -0.69, "hole_barrier_eV": 2.85, "hse06_band_gap_eV": 2.16, "interface_energy_J_per_m2": -4.12, "interface_energy_with_no_reservoir_J_per_m2": -3.26, "values_are": "means over the cells", "cells_without_a_result": 0, "barrier_standard_error_eV": 0.14, "barrier_standard_error_is": "from the 0.14 eV by which such a contact's cells usually scatter", "chemical_potentials_against_the_elements_eV": {"Cd": -0.81, "S": -0.81, "Gd": 0.0}, "cells": [{"contact_face": "(0001)", "contact_strains_percent": [-1.6, -1.6], "area_angstrom2": 45.2, "formula": "Cd21Gd19S27", "electron_barrier_eV": -0.69, "hole_barrier_eV": 2.85, "interface_energy_J_per_m2": -4.12, "rough_electron_barrier_at_the_opposite_face_eV": -0.07, "k_mesh": [4, 4, 1], "largest_force_eV_per_angstrom": 0.096, "relaxation_settled": true, "thickest_mixed_layer_angstrom": 4.6, "contact_atoms": 19, "contact_atoms_over_3.6_angstrom_from_the_semiconductors": 6, "structure_from_the_learned_potential": {"lattice_angstrom": [[6.256, 3.612, 0.0], [-6.256, 3.612, 0.0], [-2.703, 0.783, 39.481]], "species": ["Gd", "Gd", "Gd", "Gd", "S", "S", "Gd", "Gd", "Gd", "S", "S", "S", "Cd", "Cd", "Cd", "S", "S", "S", "Cd", "Cd", "Cd", "S", "S", "S", "Cd", "Cd", "Cd", "S", "S", "S", "Cd", "Cd", "Cd", "S", "S", "S", "Cd", "Cd", "Cd", "S", "S", "S", "Cd", "Cd", "Cd", "S", "S", "S", "Cd", "Cd", "Gd", "Cd", "S", "S", "Gd", "Gd", "Gd", "S", "S", "Gd", "Gd", "Gd", "Gd", "Gd", "Gd", "Gd", "Gd"], "cartesian_positions_angstrom": [[0.024, 2.428, -16.158], [3.03, 4.17, -16.052], [0.011, 6.169, -16.052], [-2.992, 4.155, -16.043], [4.177, 2.425, -14.208], [2.089, 6.035, -14.201], [4.152, 4.82, -12.721], [0.007, 4.861, -12.721], [-4.134, 4.819, -12.716], [2.062, 3.61, -11.446], [0.007, 0.053, -11.448], [-2.047, 3.611, -11.444], [0.007, 0.02, -8.829], [2.085, 3.618, -8.826], [-2.071, 3.619, -8.824], [-4.158, 4.823, -8.074], [0.008, 4.835, -8.074], [4.171, 4.823, -8.074], [-4.17, 4.816, -5.5], [-2.085, 1.204, -5.5], [0.0, 4.816, -5.5], [-2.085, 3.612, -4.666], [0.0, 0.0, -4.666], [2.085, 3.612, -4.666], [-2.085, 3.612, -2.112], [0.0, 0.0, -2.112], [2.085, 3.612, -2.112], [-4.17, 4.816, -1.277], [-2.085, 1.204, -1.277], [0.0, 4.816, -1.277], [-4.17, 4.816, 1.277], [-2.085, 1.204, 1.277], [0.0, 4.816, 1.277], [-2.085, 3.612, 2.112], [0.0, 0.0, 2.112], [2.085, 3.612, 2.112], [-2.085, 3.612, 4.666], [0.0, 0.0, 4.666], [2.085, 3.612, 4.666], [-4.17, 4.816, 5.5], [-2.085, 1.204, 5.5], [0.0, 4.816, 5.5], [-4.327, 4.727, 7.95], [4.128, 4.764, 8.01], [-0.067, 4.803, 8.01], [-0.082, 7.175, 8.915], [-2.132, 3.668, 9.097], [2.11, 3.549, 9.101], [1.905, 5.652, 10.961], [-0.445, 2.423, 10.99], [-3.325, 5.312, 11.175], [-5.79, 3.866, 12.504], [-1.655, 4.123, 12.917], [2.622, 3.734, 12.924], [-3.591, 2.594, 14.228], [0.374, 2.702, 14.231], [4.593, 2.76, 14.502], [0.495, 5.044, 15.708], [-3.778, 5.006, 15.71], [1.673, 3.303, 17.522], [-4.924, 3.306, 17.534], [-1.635, 4.821, 17.568], [-1.638, 1.404, 17.612], [-0.646, 6.788, 20.466], [2.493, 5.091, 20.486], [-3.69, 5.036, 20.519], [-0.544, 3.142, 20.49]]}, "structure_relaxed_in_r2scan": {"lattice_angstrom": [[6.256, 3.612, 0.0], [-6.256, 3.612, 0.0], [-2.576, 0.791, 39.576]], "species": ["Gd", "Gd", "Gd", "Gd", "S", "S", "Gd", "Gd", "Gd", "S", "S", "S", "Cd", "Cd", "Cd", "S", "S", "S", "Cd", "Cd", "Cd", "S", "S", "S", "Cd", "Cd", "Cd", "S", "S", "S", "Cd", "Cd", "Cd", "S", "S", "S", "Cd", "Cd", "Cd", "S", "S", "S", "Cd", "Cd", "Cd", "S", "S", "S", "Cd", "Cd", "Gd", "Cd", "S", "S", "Gd", "Gd", "Gd", "S", "S", "Gd", "Gd", "Gd", "Gd", "Gd", "Gd", "Gd", "Gd"], "cartesian_positions_angstrom": [[0.044, 2.446, -16.201], [2.951, 4.106, -16.066], [0.014, 6.253, -16.112], [-2.914, 4.09, -16.077], [4.19, 2.424, -14.193], [2.105, 6.036, -14.206], [4.149, 4.822, -12.73], [0.031, 4.875, -12.736], [-4.116, 4.8, -12.721], [2.074, 3.616, -11.413], [0.017, 0.052, -11.418], [-2.028, 3.618, -11.41], [0.007, 0.015, -8.862], [2.089, 3.621, -8.861], [-2.075, 3.621, -8.858], [-4.161, 4.826, -8.05], [0.008, 4.832, -8.05], [4.175, 4.825, -8.05], [-4.17, 4.816, -5.5], [-2.085, 1.204, -5.5], [0.0, 4.816, -5.5], [-2.085, 3.612, -4.666], [0.0, 0.0, -4.666], [2.085, 3.612, -4.666], [-2.085, 3.612, -2.112], [0.0, 0.0, -2.112], [2.085, 3.612, -2.112], [-4.17, 4.816, -1.277], [-2.085, 1.204, -1.277], [0.0, 4.816, -1.277], [-4.17, 4.816, 1.277], [-2.085, 1.204, 1.277], [0.0, 4.816, 1.277], [-2.085, 3.612, 2.112], [0.0, 0.0, 2.112], [2.085, 3.612, 2.112], [-2.085, 3.612, 4.666], [0.0, 0.0, 4.666], [2.085, 3.612, 4.666], [-4.17, 4.816, 5.5], [-2.085, 1.204, 5.5], [0.0, 4.816, 5.5], [-4.32, 4.742, 7.987], [4.135, 4.766, 8.04], [-0.058, 4.81, 8.034], [-0.084, 7.168, 8.933], [-2.118, 3.633, 9.058], [2.081, 3.572, 9.094], [1.976, 5.701, 10.936], [-0.439, 2.445, 10.981], [-3.274, 5.344, 11.19], [-5.845, 3.86, 12.421], [-1.647, 4.086, 12.942], [2.562, 3.759, 12.907], [-3.664, 2.642, 14.227], [0.403, 2.689, 14.259], [4.553, 2.778, 14.515], [0.461, 5.066, 15.711], [-3.781, 4.996, 15.742], [1.7, 3.33, 17.576], [-4.971, 3.33, 17.612], [-1.643, 4.758, 17.641], [-1.659, 1.365, 17.686], [-0.657, 6.755, 20.515], [2.465, 5.163, 20.532], [-3.612, 5.081, 20.592], [-0.469, 3.089, 20.542]]}}], "notes_on_the_results": {"notes": ["in cell 1 the two interfaces together are rich in the semiconductor's anions, as the search could choose among a face's endings and add atoms; a real contact with fewer to draw on could have another barrier", "at electron barriers under 0.18 eV the Fermi level is inside r²SCAN's own conduction band, whose electrons may hold the barrier up", "in its cell the two crystals have mixed, so the interface isn't abrupt: the barrier there is that of the mixed layer found, and not of the contact's own crystal and face, and the interface energy includes the heat of that reaction, as far as this thin cell and short search let it go", "the search could add or remove atoms at the chemical potentials given, as if from a reservoir, and the interface energy includes what that gained; had the two crystals been their only source, with pure elements left over, the same cells would give −3.26 J/m², or less if those elements reacted in turn", "the calculated gap is 0.2 to 0.4 eV narrower than the measured one"]}, "run_times": ["structure search with the learned potential PET-MAD, 2 runs (67 to 158 atoms): 336 to 712 s each on 16 vCPUs (AMD EPYC).", "r²SCAN relaxation in our DFT code (67 atoms): 118 s on 16 vCPUs (AMD EPYC).", "r²SCAN single point in our DFT code (67 atoms): 294 s on 16 vCPUs (Intel Xeon)."]}